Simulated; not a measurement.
{"formula": "Cs2TeBr4Cl2", "space_group": "I4/mmm", "property": "refractive index and optical absorption", "method": {"name": "r²SCAN+rVV10 by independent particles, moved to HSE06's gap, without excitons, local fields, phonons or spin–orbit coupling", "program": "dft", "known_error": "In our tests on 54 crystals with direct gaps over 1.2 eV, it missed the refractive index measured below the gap by 3% on average, while Abbe numbers were about a quarter too high, and absorption near the edge was often only half the measured."}, "notes": ["The onsets share the error of HSE06's gap. In our tests on 150 semiconductors to which it gave 1 to 4 eV, HSE06 missed the measured gap by 0.3 eV on average, and was up to about 1 eV too narrow in ionic ones.", "Coordinates of k are in the reciprocal axes of the conventional cell.", "The remaining notes are on the crystal's structure and ground state.", "The gap of a halide in r²SCAN+rVV10 is typically 25 to 35% too narrow, by our tests."], "caution": "Some of these results are doubtful; see the notes after them.", "structure": {"cell": {"a": 7.583, "c": 10.707}, "sites": [["Cs", "4d", 0, 0.5, 0.25], ["Te", "2a", 0, 0, 0], ["Br", "8h", 0.2531, 0.2531, 0], ["Cl", "4e", 0, 0, 0.2387]], "relaxed_in": "r²SCAN+rVV10", "starting_structure": "a calculated one from the Open Quantum Materials Database"}, "values": {"refractive_index_at_long_wavelengths": 2.13, "electronic_permittivity": 4.52, "refractive_index_at_589_nm": 2.3, "refractive_index_at_589_nm_by_polarisation": {"across c": 2.38, "along c": 2.13}, "birefringence_at_long_wavelengths": 0.156, "birefringence_at_589_nm": 0.248, "abbe_number": 7.0, "onset_of_direct_absorption_at_1_per_μm_eV": 2.99, "onset_above_band_gap_eV": 0.37, "onset_of_direct_absorption_at_10_per_μm_eV": 3.07, "direct_absorption_at_589_nm_per_μm": 0, "efficiency_of_an_ideal_solar_cell_0.5_μm_thick_by_direct_absorption_percent": 4.0}, "ground_state": {"method": "r²SCAN+rVV10", "program": "dft", "energy_above_hull_meV_per_atom": 4, "magnetic_order": "none"}, "notes_on_the_results": {"notes": ["Every transition is moved up by 0.46 eV, which makes the least direct gap 2.99 eV, as in HSE06. The band gap in HSE06 is 2.62 eV, and without phonons nothing is absorbed between the two.", "The transition across r²SCAN+rVV10's least direct gap, at the zone-boundary point k = (0.5, 0, 0.5), is allowed: its Kane energy 2|p|²/m is 1.74 eV, as a mean over polarisations (2.3 across c and 0.71 along c).", "Up to 10 eV, the mean ε₂, smoothed by 0.1 eV, has peaks of 5.3 at 3.8 eV, 4.9 at 4.8 eV and 4.7 at 8.6 eV.", "Sunlight (AM1.5G) offers 4.9 mA/cm² above the band gap of 2.62 eV, of which a film 500 nm thick on a mirror, with no reflection at its front, absorbs 1.9 by direct transitions. With only the radiative loss of a perfect absorber with that gap, a film's efficiency would be 4.0%. With so indirect a gap a real film also absorbs with a phonon's help, as silicon does, and could be far more efficient.", "Spin–orbit coupling, which is left out, narrows the least direct gap by 0.12 eV, and may move the onsets by as much.", "The remaining notes are on the crystal's structure and ground state.", "The crystal's relaxation began in space group I4/m with 9 atoms in the primitive cell, and ended within 0.03 Å of the higher symmetry of space group I4/mmm."]}, "run_times": {"this_property": ["HSE06 single point with band energies (9 atoms, 3×3×3 k-mesh, bands at 4 k-points): 12 s on 16 vCPUs (Intel Xeon).", "r²SCAN+rVV10 single point with independent-particle optics (9 atoms, 4×4×4 k-mesh, 91 bands, k·p interpolation between the k-points): 42 s on 4 vCPUs (Intel Xeon).", "r²SCAN+rVV10 single point with independent-particle optics (9 atoms, 4×4×4 k-mesh, 1 k-point for the optics, 22 empty bands): 19 s on 4 vCPUs (Intel Xeon).", "Together these used 7.3 vCPU-minutes."]}}